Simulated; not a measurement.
{"formula": "Lu3B5O12", "space_group": "Pmna", "property": "point defect", "of": {"defect": "Cl on O's site", "site": ["O", "4h", 0, 0.242, 0.0697]}, "method": {"name": "HSE06 supercell at one k-point, with the atoms held where r²SCAN left them after a search in PBEsol, and corrected for its size", "program": "VASP 6.6.1, with our DFT code for the band gap and the permittivities, and pydefect 0.10.1 for the correction"}, "notes": ["Only the nearest neighbours are listed, so longer bonds may be left out.", "The remaining notes are on the crystal's structure and ground state.", "The measured crystal that matches it was made under high pressure, and may be only metastable at normal pressure.", "The gap in r²SCAN is typically 20 to 30% too narrow, by our tests."], "caution": "Some of these results are doubtful; see the notes after them.", "structure": {"cell": {"a": 12.728, "b": 4.573, "c": 12.424}, "sites": [["Lu", "4e", 0.1322, 0, 0], ["Lu", "8i", 0.1354, 0.0028, 0.3064], ["B", "4f", 0.3384, 0.5, 0], ["B", "4h", 0, 0.4575, 0.3736], ["B", "4h", 0, 0.4628, 0.1492], ["B", "8i", 0.2019, 0.4677, 0.8491], ["O", "4g", 0.25, 0.66, 0.25], ["O", "4h", 0, 0.2394, 0.6398], ["O", "4h", 0, 0.242, 0.0697], ["O", "4h", 0, 0.3043, 0.2613], ["O", "8i", 0.0949, 0.3396, 0.855], ["O", "8i", 0.0959, 0.335, 0.4257], ["O", "8i", 0.2041, 0.2215, 0.1517], ["O", "8i", 0.2331, 0.3087, 0.5644]], "relaxed_in": "r²SCAN", "starting_structure": "a measured one from the Crystallography Open Database"}, "values": {"host_band_gap_eV": 7.17, "stable_charges": [1, -1], "transition_levels": [{"charges": "+1/-1", "above_valence_band_eV": 5.86, "below_conduction_band_eV": 1.3}]}, "ground_state": {"method": "r²SCAN", "program": "our DFT code", "energy_above_hull_meV_per_atom": 0, "magnetic_order": "none"}, "notes_on_the_results": {"notes": ["Charges from +1 to −1 were calculated, in a supercell of 160 atoms whose images lie 9.1 Å apart. There, at one mean-value k-point, away from Γ, VASP relaxed 13 defect structures with PBEsol, and then, with r²SCAN, the best at each charge that the defect held. A relaxation stops, often at its first step in the second functional, once it is predicted to gain under 4 meV more in the first or 8 meV in the second, and that gain is counted. One that runs out of steps may have up to 50 meV left. The size correction (after Kumagai and Oba) uses a static permittivity of 9.6 to 10.1 by axis. Of three sites it is on the one that is lowest at a charge of +1, by 0.48 and 2.81 eV in PBEsol. Its other charges were started only there, and on another site its levels may differ. Of the eight sites that O has, only three were calculated.", "VASP then ran HSE06 on four of the defect's structures and on the perfect cell, with the atoms held. Those are the states that were stable in r²SCAN or might become so, and the hybrid hasn't tested any other charge. The valence-band top is the perfect cell's highest level, moved by r²SCAN's step from its k-point to the true top, and the gap of 7.2 eV is HSE06's by our DFT code.", "As the Fermi level rises through the gap, the defect's charge goes from +1 to −1. (+1/−1) lies 5.86 eV above the valence-band top and 1.30 eV below the conduction-band bottom. It takes more than one electron at once (negative U), and there the charge 0 lies 0.78 eV higher.", "Counting from the valence-band top, the study from r²SCAN's energies, in the same gap, has (+1/−1) at 5.84 eV.", "At a charge of +1, it has 1 B at 1.90 Å and 2 Lu at 2.44 Å, where O had 1 B at 1.41 Å and 2 Lu at 2.19 Å. At a charge of −1, it has 2 Lu at 2.39 Å, 6 O at 2.58 to 2.86 Å and 1 B at 2.61 Å, where O had 1 B at 1.41 Å, 2 Lu at 2.19 Å and 6 O at 2.40 to 2.81 Å, and one B atom has moved 1.2 Å away from the defect's site.", "At a charge of −1 the extra electrons spread widely from each of the search's usual starting structures that settled in PBEsol, whose conduction band lies too low. So three distorted starting structures were relaxed again at a k-point where that band lies 0.28 eV higher. The lowest structure that kept those electrons localised was relaxed in r²SCAN at the usual k-point, and kept them there too.", "HSE06 often makes so wide a gap too narrow, by a few tenths of an eV or, in the widest, by over 2 eV, so levels may lie further from one edge or both than is given, and one just inside the true gap may be missed."], "on_the_method": {"known_error": "Twenty donors' levels were 0.13 eV from measured ones on average, but the eight deeper than 0.1 eV were 0.3 off and the worst 1.2."}}, "run_times": {"this_property": ["Our DFT code, r²SCAN single point (80 atoms, 12 k-points): 9 s on 16 vCPUs (AMD EPYC).", "Our DFT code, HSE06 single point with band energies (80 atoms, 8 k-points, bands at 2 k-points): 5.3 min on 32 vCPUs (Intel Xeon).", "Our DFT code, r²SCAN single point with band energies (80 atoms, 32 k-points, bands at 4 k-points): 22 s on 16 vCPUs (AMD EPYC).", "Our DFT code, r²SCAN DFPT Γ-point phonons, permittivity and Born charges with their ground state (80 atoms, 12 k-points, further k-points of its own for the field's response): 4.2 min on 16 vCPUs (AMD EPYC).", "pydefect, finite-size charge corrections, 19 runs: 2 to 17 s each on 4 vCPUs, summing to 85 s.", "Its runs, timed or not, include those on the perfect crystal, and the semilocal search for the defect's structures."]}}